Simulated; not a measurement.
{"formula": "PuZn2", "space_group": "Fd-3m", "property": "plasma frequency and Fermi velocity", "method": {"name": "r²SCAN", "program": "The DFT code and BoltzTraP2 26.3.1", "known_error": "In our tests on 28 metals, its plasma frequencies missed the measured ones by 13% in the median and were mostly too high, most of all in the magnets Fe and FeSn, at 1.7 and 2.6 times the measured."}, "notes": ["BoltzTraP2 interpolated the bands from 290 irreducible k-points. The sums over the Fermi surface are at 300 K, without spin–orbit coupling, averaged over magnetic domains. The plasma frequency is Drude's, unscreened. All electrons are taken to have one mean free path λ, which isn't calculated. Correlations that make electrons heavier are left out.", "In reality an actinide's 5f bands are much changed by spin–orbit coupling and by correlation, which are left out, so these figures are only a rough guide wherever those bands reach the Fermi level.", "These are the figures of the magnetic order that is given, and can change much with that order.", "The remaining notes are on the crystal's structure and ground state.", "A real form can lie above another if it is made at high pressure or temperature. DFT can also misrank two forms, as r²SCAN puts rutile above anatase, and hcp Co above bcc.", "A partly filled 5f shell has several states in r²SCAN, and a calculation can end in one that is up to 0.1 eV per atom above the lowest, with another gap and another ranking of the magnetic orders. In our tests, r²SCAN's volumes for metals with moments on plutonium ran from 6% too small to 10% too large.", "The ground state's moments on plutonium are the spins alone, without the orbital moments that spin–orbit coupling brings. The real moments on plutonium, and their order, may be quite different, and in many such metals they vanish.", "DFT can miss strong correlation in the 5f bands of plutonium, so the real states at the Fermi level may be quite different.", "r²SCAN can give a metal moments that are too large, or that the real one lacks, and can choose the wrong order."], "caution": "The crystal's structure or ground state is in some doubt; see the notes after the results.", "structure": {"origin_choice": 2, "cell": {"a": 7.669}, "sites": [["Pu", "8a", 0.125, 0.125, 0.125], ["Zn", "16d", 0.5, 0.5, 0.5]], "relaxed_in": "r²SCAN", "starting_structure": "a measured one from the Crystallography Open Database"}, "values": {"plasma_frequency_eV": 2.43, "rms_fermi_velocity_1e5_m_per_s": 2.4, "resistivity_times_mean_free_path_1e-16_ohm_m2": 23.6}, "ground_state": {"method": "r²SCAN", "program": "dft", "energy_above_hull_meV_per_atom": 41, "magnetic_order": "antiferromagnetic"}, "notes_on_the_results": {"notes": ["On their own k-mesh, these sums have 0.74 states per eV and atom at the Fermi level.", "The remaining notes are on the crystal's structure and ground state.", "The crystal lies 41 meV per atom above another structure of this formula, one built by analogy with a form of SmZn₂, in space group P6/mmm.", "In its magnetic order, a distortion strains the crystal by up to 1.2% and shifts atoms by up to 0.04 Å, which is averaged out in the structure that is given.", "Spin–orbit coupling takes the ground state's density of states at the Fermi level from 0.71 to 0.93 per eV per atom. So large a change may come from a sharp peak, and is then unreliable."]}, "run_times": {"this_property": ["r²SCAN single point with band energies, 5 runs (12 atoms, 500 k-points, spin-polarised): from 22 s (bands at 48 k-points) to 50 s (bands at 320 k-points) on 16 vCPUs (AMD EPYC), summing to 3.4 min.", "BoltzTraP2, band interpolation and Boltzmann transport, 3 runs (12 atoms, 20 bands): from 7 s (48 irreducible k-points) to 9 s (98 irreducible k-points) on 4 vCPUs (AMD EPYC), summing to 23 s.", "Together these used 56 vCPU-minutes."]}}